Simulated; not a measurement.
{"material": "amorphous Hf₀.₉Al₀.₁O₁.₁₉N₀.₅₁ on 4H-SiC", "family": "amorphous insulators on GaN and silicon carbide", "design": {"channel": "4H-SiC", "host": "Hf", "guest": "Al", "share": 0.1, "nitrogen": 0.3}, "what": "band alignment of amorphous Hf₀.₉Al₀.₁O₁.₁₉N₀.₅₁ on 4H-SiC(0001)", "method": "The line-up is the mean of 10 stacks in r²SCAN, and the insulator's edges are the median of 6 vibrating cells in dielectric-dependent PBE0. All were quenched with the learned potential PET-MAD. The channel's edges are HSE06's, with spin–orbit coupling. The code is our DFT code, but for the channel's lattice and spin–orbit shift and the permittivity, which are VASP's. The interfaces are abrupt, with no interlayer. A stack has a gap if r²SCAN gives it over 0.3 eV at its one k-point. The others are averaged in, and the barriers are unsound if they are the majority. The optical permittivity is from r²SCAN in VASP.", "check_against_measurements": {"summary": "Barriers for holes were compared with 18 photoemission values from three groups, mostly of simple oxides on GaN. A change of insulator within one group's values was 0.63 eV off, against 1.03 eV for predicting no change, but among the metal oxides alone it was hardly better than predicting no change. Barriers for electrons failed the same check (1.6 eV off, no better than no change), and oxynitrides, the interface's own dipole and the other properties are unchecked.", "properties": {"barrier for holes": {"bar": "missed, with an error in a change of 0.63 eV, where 0.5 was allowed and predicting no change gives 1.03", "least_change_taken_as_resolved": "0.65 eV"}}, "failed": {"barrier for electrons": "an error in a change of 1.63 eV, against a bar of 0.50 and 1.60 for predicting no change"}}, "known_limit": "Against 12 measured cases on GaN and SiC, ten of this method's conduction edges were within about 0.8 eV, as often high as low. MgO's was about 3 eV too low, and that of an oxide of Al and Ti 1.5 eV too high. So a change in the barrier for electrons between insulators was no better than predicting none.", "caveats": ["By our own rule, a cell is partly crystallised if its cations' strongest Bragg peak is over half a perfect crystal's. Glassy ones have 0.15 to 0.4 of it, and some lie between.", "The hybrid's gaps of these glasses can miss those of real films by about 2 eV either way. Silica's is 9.9 eV against a measured 8.9 (Afanas'ev and Stesmans, 2000), and MgO's barriers on GaN are 2.3 eV for holes and 0.1 for electrons, against a measured 1.2 and 2.8 (Supardan and colleagues, 2019)."], "against_photoemission": "This very pair wasn't compared. In the check's HfO₂ on 4H-SiC, the insulator's conduction edge over the channel's valence edge is 0.23 eV above one group's measured value, and the barrier for holes is 0.57 eV above one group's measured value. Nitrogen moves the valence edge, and this design may miss by another amount.", "percent_of_stacks_with_a_gap": 100.0, "channel_gap_ev": 3.137, "values": {"electron_barrier_ev": 0.251, "hole_barrier_ev": 0.991, "insulator_gap_ev": 4.38, "density_g_cm3": 9.011, "optical_permittivity": 4.977}, "standard_errors_of_sampling": {"electron_barrier_ev": 0.078, "hole_barrier_ev": 0.094, "insulator_gap_ev": 0.049, "density_g_cm3": 0.06, "optical_permittivity": 0.044}, "partly_crystallised_but_counted_with_the_rest": {"stacks": "1 of 10", "cells_of_the_glass": "0 of 6"}, "definitions": "The barrier for holes is the channel's valence edge less the insulator's, and that for electrons is the insulator's conduction edge less the channel's. By our own rule, the glass's valence edge passes over one filled level for every 20 anions, which in oxides usually puts it 0.2 to 0.7 eV under the highest, and with nitrogen can put it further. Its conduction edge passes over up to as many empty levels that are spread over fewer than ten atoms.", "run_times": ["r²SCAN and HSE06 on the channel's crystal in our DFT code (8 atoms): 8 s on 16 vCPUs (Intel Xeon).", "melt, quench and vibrations of the glass with PET-MAD, 6 runs (105 atoms): 884 to 3,028 s each on 4 vCPUs (AMD EPYC, Intel Xeon).", "r²SCAN relaxation of the glass in our DFT code, 6 runs (105 atoms): 165 to 512 s each on 16 vCPUs (AMD EPYC, Intel Xeon).", "levels of the glass in our DFT code, once with HSE06 and twice with dielectric-dependent PBE0, 6 runs (105 atoms): 536 to 952 s each on 16 vCPUs (AMD EPYC, Intel Xeon).", "melt and quench of the insulator on the channel with PET-MAD, 10 runs (278 atoms): 1,070 to 1,965 s each on 16 vCPUs (AMD EPYC, Intel Xeon).", "r²SCAN relaxation of the stack in our DFT code, 10 runs (374 atoms): 221 to 804 s each on 16 vCPUs (AMD EPYC, Intel Xeon)."]}